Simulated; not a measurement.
{"formula": "CsAgF5", "space_group": "Immm", "property": "a calculation that gave no result", "of": {"calculation": "a fit to the energies of spin orders", "settings": {"transition": "Néel"}}, "method": {"name": "a fit to the energies of spin orders, for the crystal as relaxed in r²SCAN", "program": "The DFT code for the ground state"}, "notes": ["The remaining notes are on the crystal's structure and ground state.", "r²SCAN can choose the wrong magnetic order, or give one to a crystal that really has none."], "caution": "The crystal's structure or ground state is in some doubt; see the notes after the results.", "structure": {"cell": {"a": 4.214, "b": 6.814, "c": 8.708}, "sites": [["Cs", "2a", 0, 0, 0], ["Ag", "2c", 0.5, 0.5, 0], ["F", "2d", 0.5, 0, 0.5], ["F", "8l", 0, 0.2014, 0.3478]], "relaxed_in": "r²SCAN", "starting_structure": "a calculated one from the Alexandria database"}, "ground_state": {"method": "r²SCAN", "program": "dft", "energy_above_hull_meV_per_atom": 6, "magnetic_order": "antiferromagnetic"}, "notes_on_the_results": {"notes": ["The calculation in r²SCAN gave no ordering temperature. The couplings were to be fitted to the energies of collinear orders. 18 runs were made, in cells of up to 28 atoms, of which 14 are left out, for moments that changed their sizes or directions. The k-meshes have 75 to 96 points. That leaves too few to fix the couplings, so there are no values. Spins that turn over or change size with their order don't follow a Heisenberg model.", "The remaining notes are on the crystal's structure and ground state.", "The crystal's relaxation began in space group C2/m with 7 atoms in the primitive cell, and ended within 0.03 Å of the higher symmetry of space group Immm.", "In r²SCAN, a gap as narrow as this crystal's is often half the real one, or less."]}, "run_times": {"this_calculation": ["r²SCAN single point, 32 runs (spin-polarised): from 10 s (14 atoms, 90 k-points) to 99 s (28 atoms, 48 k-points) on 16 vCPUs (Intel Xeon), summing to 13 min."]}}